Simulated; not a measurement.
{"material": "amorphous Dy₀.₇Mg₀.₃O₁.₃₅ on GaN", "family": "amorphous insulators on GaN and silicon carbide", "design": {"channel": "GaN", "host": "Dy", "guest": "Mg", "share": 0.3, "nitrogen": 0}, "what": "one periodic stack of amorphous Dy₀.₇Mg₀.₃O₁.₃₅ and GaN(0001), with two interfaces", "formula": "Dy32Ga120Mg14H18N120O71", "method": "Quenched from the melt with the learned potential PET-MAD, and partly relaxed in r²SCAN (our DFT code) with the channel's inner planes held. The barriers use this stack's line-up, HSE06 edges for the channel, and dielectric-dependent PBE0 edges for the vibrating glass. The channel is two mirrored halves, whose backs are capped with hydrogen and face each other across a gap.", "check_against_measurements": {"summary": "Barriers for holes were compared with 18 photoemission values from three groups, mostly of simple oxides on GaN. A change of insulator within one group's values was 0.63 eV off, against 1.03 eV for predicting no change, but among the metal oxides alone it was hardly better than predicting no change. Barriers for electrons failed the same check (1.6 eV off, no better than no change), and oxynitrides, the interface's own dipole and the other properties are unchecked.", "properties": {"barrier for holes": {"bar": "missed, with an error in a change of 0.63 eV, where 0.5 was allowed and predicting no change gives 1.03", "least_change_taken_as_resolved": "0.65 eV"}}, "failed": {"barrier for electrons": "an error in a change of 1.63 eV, against a bar of 0.50 and 1.60 for predicting no change"}}, "known_limit": "Against 12 measured cases on GaN and SiC, ten of this method's conduction edges were within about 0.8 eV, as often high as low. MgO's was about 3 eV too low, and that of an oxide of Al and Ti 1.5 eV too high. So a change in the barrier for electrons between insulators was no better than predicting none. Where our DFT code holds a lanthanide's 4f shell in the core, it uses pslibrary's PAW files with an added f projector. That projector was set by agreement with VASP, so a repeat in VASP isn't wholly independent.", "caveats": ["The learned potential treated Dy as Y. DFT has Dy with its 4f shell in the core, so the edges leave out any 4f levels.", "By our own rule, a cell is partly crystallised if its cations' strongest Bragg peak is over half a perfect crystal's. Glassy ones have 0.15 to 0.4 of it, and some lie between.", "The hybrid's gaps of these glasses can miss those of real films by about 2 eV either way. Silica's is 9.9 eV against a measured 8.9 (Afanas'ev and Stesmans, 2000), and MgO's barriers on GaN are 2.3 eV for holes and 0.1 for electrons, against a measured 1.2 and 2.8 (Supardan and colleagues, 2019)."], "quench_ps": 13.8, "partly_crystallised": false, "strongest_bragg_peak_of_the_cations": 0.298, "barriers_ev": {"electrons": 1.508, "holes": 0.914}, "r2scan_gap_at_one_k_point_ev": 2.391, "largest_force_left_ev_angstrom": 0.049, "structure_from_learned_potential": {"lattice_angstrom": [[9.567, 5.524, 0.0], [-9.567, 5.524, 0.0], [0.0, 0.0, 47.134]], "sites_fractional": [["Ga", 0.0047, 0.5015, 0.5871], ["Ga", 0.1782, 0.8387, 0.5964], ["Ga", 0.0018, 0.997, 0.597], ["Ga", 0.1692, 0.3287, 0.5975], ["Ga", 0.3371, 0.6655, 0.596], ["Ga", 0.3361, 0.1649, 0.5952], ["Ga", 0.4959, 0.4931, 0.5934], ["Ga", 0.667, 0.8304, 0.5943], ["Ga", 0.5072, 0.0074, 0.5948], ["Ga", 0.674, 0.337, 0.598], ["Ga", 0.8419, 0.6687, 0.5932], ["Ga", 0.8356, 0.1696, 0.5987], ["N", 0.1719, 0.6688, 0.5816], ["N", 0.3388, 0.0009, 0.5808], ["N", 0.1671, 0.1644, 0.5821], ["N", 0.33, 0.4972, 0.5814], ["N", 0.501, 0.8344, 0.582], ["N", 0.506, 0.3308, 0.5817], ["N", 0.6691, 0.663, 0.5813], ["N", 0.8362, 0.0027, 0.5831], ["N", 0.6753, 0.173, 0.5823], ["N", 0.8363, 0.4987, 0.5807], ["N", 0.009, 0.8361, 0.5817], ["N", 0.0034, 0.3322, 0.5829], ["Ga", 0.1696, 0.6695, 0.5394], ["Ga", 0.3341, 0.0004, 0.54], ["Ga", 0.1667, 0.1661, 0.5408], ["Ga", 0.3322, 0.4993, 0.5402], ["Ga", 0.5001, 0.8338, 0.5404], ["Ga", 0.5009, 0.3323, 0.5404], ["Ga", 0.6666, 0.6662, 0.5399], ["Ga", 0.8342, 0.0009, 0.5411], ["Ga", 0.6683, 0.168, 0.5408], ["Ga", 0.8311, 0.4989, 0.5391], ["Ga", 0.002, 0.8349, 0.5403], ["Ga", 0.0003, 0.3302, 0.54], ["N", 0.0, 0.5, 0.5266], ["N", 0.1667, 0.8333, 0.5266], ["N", 0.0, 0.0, 0.5266], ["N", 0.1667, 0.3333, 0.5266], ["N", 0.3333, 0.6667, 0.5266], ["N", 0.3333, 0.1667, 0.5266], ["N", 0.5, 0.5, 0.5266], ["N", 0.6667, 0.8333, 0.5266], ["N", 0.5, 0.0, 0.5266], ["N", 0.6667, 0.3333, 0.5266], ["N", 0.8333, 0.6667, 0.5266], ["N", 0.8333, 0.1667, 0.5266], ["Ga", 0.0, 0.5, 0.4851], ["Ga", 0.1667, 0.8333, 0.4851], ["Ga", 0.0, 0.0, 0.4851], ["Ga", 0.1667, 0.3333, 0.4851], ["Ga", 0.3333, 0.6667, 0.4851], ["Ga", 0.3333, 0.1667, 0.4851], ["Ga", 0.5, 0.5, 0.4851], ["Ga", 0.6667, 0.8333, 0.4851], ["Ga", 0.5, 0.0, 0.4851], ["Ga", 0.6667, 0.3333, 0.4851], ["Ga", 0.8333, 0.6667, 0.4851], ["Ga", 0.8333, 0.1667, 0.4851], ["N", 0.1667, 0.6667, 0.4715], ["N", 0.3333, 1.0, 0.4715], ["N", 0.1667, 0.1667, 0.4715], ["N", 0.3333, 0.5, 0.4715], ["N", 0.5, 0.8333, 0.4715], ["N", 0.5, 0.3333, 0.4715], ["N", 0.6667, 0.6667, 0.4715], ["N", 0.8333, 1.0, 0.4715], ["N", 0.6667, 0.1667, 0.4715], ["N", 0.8333, 0.5, 0.4715], ["N", 0.0, 0.8333, 0.4715], ["N", 1.0, 0.3333, 0.4715], ["Ga", 0.1667, 0.6667, 0.43], ["Ga", 0.3333, 1.0, 0.43], ["Ga", 0.1667, 0.1667, 0.43], ["Ga", 0.3333, 0.5, 0.43], ["Ga", 0.5, 0.8333, 0.43], ["Ga", 0.5, 0.3333, 0.43], ["Ga", 0.6667, 0.6667, 0.43], ["Ga", 0.8333, 1.0, 0.43], ["Ga", 0.6667, 0.1667, 0.43], ["Ga", 0.8333, 0.5, 0.43], ["Ga", 0.0, 0.8333, 0.43], ["Ga", 1.0, 0.3333, 0.43], ["N", 0.0, 0.5, 0.4164], ["N", 0.1667, 0.8333, 0.4164], ["N", 0.0, 0.0, 0.4164], ["N", 0.1667, 0.3333, 0.4164], ["N", 0.3333, 0.6667, 0.4164], ["N", 0.3333, 0.1667, 0.4164], ["N", 0.5, 0.5, 0.4164], ["N", 0.6667, 0.8333, 0.4164], ["N", 0.5, 0.0, 0.4164], ["N", 0.6667, 0.3333, 0.4164], ["N", 0.8333, 0.6667, 0.4164], ["N", 0.8333, 0.1667, 0.4164], ["Ga", 0.0, 0.5, 0.3749], ["Ga", 0.1667, 0.8333, 0.3749], ["Ga", 0.0, 0.0, 0.3749], ["Ga", 0.1667, 0.3333, 0.3749], ["Ga", 0.3333, 0.6667, 0.3749], ["Ga", 0.3333, 0.1667, 0.3749], ["Ga", 0.5, 0.5, 0.3749], ["Ga", 0.6667, 0.8333, 0.3749], ["Ga", 0.5, 0.0, 0.3749], ["Ga", 0.6667, 0.3333, 0.3749], ["Ga", 0.8333, 0.6667, 0.3749], ["Ga", 0.8333, 0.1667, 0.3749], ["N", 0.1667, 0.6667, 0.3613], ["N", 0.3333, 1.0, 0.3613], ["N", 0.1667, 0.1667, 0.3613], ["N", 0.3333, 0.5, 0.3613], ["N", 0.5, 0.8333, 0.3613], ["N", 0.5, 0.3333, 0.3613], ["N", 0.6667, 0.6667, 0.3613], ["N", 0.8333, 1.0, 0.3613], ["N", 0.6667, 0.1667, 0.3613], ["N", 0.8333, 0.5, 0.3613], ["N", 0.0, 0.8333, 0.3613], ["N", 1.0, 0.3333, 0.3613], ["H", 0.3333, 1.0, 0.3396], ["H", 0.1667, 0.1667, 0.3396], ["H", 0.3333, 0.5, 0.3396], ["H", 0.5, 0.8333, 0.3396], ["H", 0.6667, 0.6667, 0.3396], ["H", 0.6667, 0.1667, 0.3396], ["H", 0.8333, 0.5, 0.3396], ["H", 0.0, 0.8333, 0.3396], ["H", 1.0, 0.3333, 0.3396], ["Ga", 0.9996, 0.4984, 0.0016], ["Ga", 0.1598, 0.8286, 0.0017], ["Ga", 0.0006, 0.0003, 0.0011], ["Ga", 0.1664, 0.3341, 0.0025], ["Ga", 0.331, 0.6702, 0.998], ["Ga", 0.3276, 0.1612, 0.0004], ["Ga", 0.4988, 0.5044, 0.0006], ["Ga", 0.6625, 0.8333, 0.0007], ["Ga", 0.4962, 0.9991, 0.9967], ["Ga", 0.6653, 0.3346, 0.9976], ["Ga", 0.8324, 0.6675, 0.0016], ["Ga", 0.8314, 0.1674, 0.9991], ["N", 0.1659, 0.6651, 0.0143], ["N", 0.3318, 0.9972, 0.013], ["N", 0.1668, 0.1667, 0.0147], ["N", 0.3331, 0.505, 0.0138], ["N", 0.4972, 0.8361, 0.0129], ["N", 0.4971, 0.3329, 0.0123], ["N", 0.665, 0.6685, 0.0142], ["N", 0.8309, 0.001, 0.0132], ["N", 0.663, 0.166, 0.0115], ["N", 0.8297, 0.4971, 0.0136], ["N", 0.997, 0.8341, 0.0151], ["N", 0.9957, 0.3294, 0.0143], ["Ga", 0.1674, 0.6664, 0.0553], ["Ga", 0.334, 0.9997, 0.0547], ["Ga", 0.167, 0.1665, 0.0557], ["Ga", 0.3338, 0.5016, 0.0551], ["Ga", 0.4991, 0.8339, 0.0545], ["Ga", 0.5001, 0.3333, 0.0544], ["Ga", 0.6665, 0.6671, 0.0554], ["Ga", 0.8331, 0.0005, 0.0549], ["Ga", 0.6659, 0.1663, 0.054], ["Ga", 0.8324, 0.499, 0.055], ["Ga", 0.9998, 0.8336, 0.0558], ["Ga", 0.9989, 0.3324, 0.0555], ["N", 0.0, 0.5, 0.0687], ["N", 0.1667, 0.8333, 0.0687], ["N", 0.0, 0.0, 0.0687], ["N", 0.1667, 0.3333, 0.0687], ["N", 0.3333, 0.6667, 0.0687], ["N", 0.3333, 0.1667, 0.0687], ["N", 0.5, 0.5, 0.0687], ["N", 0.6667, 0.8333, 0.0687], ["N", 0.5, 0.0, 0.0687], ["N", 0.6667, 0.3333, 0.0687], ["N", 0.8333, 0.6667, 0.0687], ["N", 0.8333, 0.1667, 0.0687], ["Ga", 0.0, 0.5, 0.1102], ["Ga", 0.1667, 0.8333, 0.1102], ["Ga", 0.0, 0.0, 0.1102], ["Ga", 0.1667, 0.3333, 0.1102], ["Ga", 0.3333, 0.6667, 0.1102], ["Ga", 0.3333, 0.1667, 0.1102], ["Ga", 0.5, 0.5, 0.1102], ["Ga", 0.6667, 0.8333, 0.1102], ["Ga", 0.5, 0.0, 0.1102], ["Ga", 0.6667, 0.3333, 0.1102], ["Ga", 0.8333, 0.6667, 0.1102], ["Ga", 0.8333, 0.1667, 0.1102], ["N", 0.1667, 0.6667, 0.1238], ["N", 0.3333, 1.0, 0.1238], ["N", 0.1667, 0.1667, 0.1238], ["N", 0.3333, 0.5, 0.1238], ["N", 0.5, 0.8333, 0.1238], ["N", 0.5, 0.3333, 0.1238], ["N", 0.6667, 0.6667, 0.1238], ["N", 0.8333, 1.0, 0.1238], ["N", 0.6667, 0.1667, 0.1238], ["N", 0.8333, 0.5, 0.1238], ["N", 0.0, 0.8333, 0.1238], ["N", 1.0, 0.3333, 0.1238], ["Ga", 0.1667, 0.6667, 0.1653], ["Ga", 0.3333, 1.0, 0.1653], ["Ga", 0.1667, 0.1667, 0.1653], ["Ga", 0.3333, 0.5, 0.1653], ["Ga", 0.5, 0.8333, 0.1653], ["Ga", 0.5, 0.3333, 0.1653], ["Ga", 0.6667, 0.6667, 0.1653], ["Ga", 0.8333, 1.0, 0.1653], ["Ga", 0.6667, 0.1667, 0.1653], ["Ga", 0.8333, 0.5, 0.1653], ["Ga", 0.0, 0.8333, 0.1653], ["Ga", 1.0, 0.3333, 0.1653], ["N", 0.0, 0.5, 0.1789], ["N", 0.1667, 0.8333, 0.1789], ["N", 0.0, 0.0, 0.1789], ["N", 0.1667, 0.3333, 0.1789], ["N", 0.3333, 0.6667, 0.1789], ["N", 0.3333, 0.1667, 0.1789], ["N", 0.5, 0.5, 0.1789], ["N", 0.6667, 0.8333, 0.1789], ["N", 0.5, 0.0, 0.1789], ["N", 0.6667, 0.3333, 0.1789], ["N", 0.8333, 0.6667, 0.1789], ["N", 0.8333, 0.1667, 0.1789], ["Ga", 0.0, 0.5, 0.2204], ["Ga", 0.1667, 0.8333, 0.2204], ["Ga", 0.0, 0.0, 0.2204], ["Ga", 0.1667, 0.3333, 0.2204], ["Ga", 0.3333, 0.6667, 0.2204], ["Ga", 0.3333, 0.1667, 0.2204], ["Ga", 0.5, 0.5, 0.2204], ["Ga", 0.6667, 0.8333, 0.2204], ["Ga", 0.5, 0.0, 0.2204], ["Ga", 0.6667, 0.3333, 0.2204], ["Ga", 0.8333, 0.6667, 0.2204], ["Ga", 0.8333, 0.1667, 0.2204], ["N", 0.1667, 0.6667, 0.234], ["N", 0.3333, 1.0, 0.234], ["N", 0.1667, 0.1667, 0.234], ["N", 0.3333, 0.5, 0.234], ["N", 0.5, 0.8333, 0.234], ["N", 0.5, 0.3333, 0.234], ["N", 0.6667, 0.6667, 0.234], ["N", 0.8333, 1.0, 0.234], ["N", 0.6667, 0.1667, 0.234], ["N", 0.8333, 0.5, 0.234], ["N", 0.0, 0.8333, 0.234], ["N", 1.0, 0.3333, 0.234], ["H", 0.3333, 1.0, 0.2556], ["H", 0.1667, 0.1667, 0.2556], ["H", 0.3333, 0.5, 0.2556], ["H", 0.5, 0.8333, 0.2556], ["H", 0.6667, 0.6667, 0.2556], ["H", 0.6667, 0.1667, 0.2556], ["H", 0.8333, 0.5, 0.2556], ["H", 0.0, 0.8333, 0.2556], ["H", 1.0, 0.3333, 0.2556], ["O", 0.3049, 0.7576, 0.7405], ["O", 0.1495, 0.2335, 0.855], ["Dy", 0.7074, 0.6394, 0.761], ["O", 0.7998, 0.0814, 0.74], ["Dy", 0.0003, 0.8616, 0.89], ["O", 0.4174, 0.0101, 0.6906], ["O", 0.542, 0.6632, 0.7403], ["Dy", 0.1125, 0.5874, 0.7185], ["O", 0.33, 0.1525, 0.6335], ["O", 0.8705, 0.6906, 0.7935], ["Mg", 0.4777, 0.3303, 0.9482], ["O", 0.4202, 0.7652, 0.7955], ["O", 0.9636, 0.9079, 0.8487], ["O", 0.0157, 0.433, 0.8329], ["Dy", 0.2805, 0.9465, 0.9343], ["O", 0.4873, 0.0903, 0.7528], ["O", 0.8808, 0.8447, 0.7466], ["Mg", 0.947, 0.9193, 0.7098], ["O", 0.8324, 0.1671, 0.9575], ["Dy", 0.4128, 0.4221, 0.7215], ["Dy", 0.3363, 0.8937, 0.7805], ["O", 0.1174, 0.3468, 0.912], ["O", 0.6053, 0.9825, 0.903], ["Mg", 0.5836, 0.7958, 0.8138], ["Dy", 0.4062, 0.4352, 0.8141], ["O", 0.848, 0.9108, 0.9117], ["Dy", 0.7149, 0.4439, 0.8795], ["O", 0.6653, 0.8413, 0.9609], ["O", 0.523, 0.0341, 0.6335], ["Dy", 0.318, 0.4936, 0.66], ["O", 0.5033, 0.5104, 0.9609], ["O", 0.8302, 0.6649, 0.9631], ["O", 0.2367, 0.2211, 0.7381], ["O", 0.7327, 0.3483, 0.7845], ["Dy", 0.0362, 0.2381, 0.7301], ["O", 0.5045, 0.6739, 0.9111], ["O", 0.3471, 0.6859, 0.9588], ["Dy", 0.4074, 0.8614, 0.6587], ["O", 0.5527, 0.2096, 0.885], ["O", 0.3792, 0.2377, 0.8004], ["Dy", 0.6673, 0.6308, 0.6511], ["O", 0.993, 0.9785, 0.6364], ["O", 0.1312, 0.7029, 0.7955], ["O", 0.1268, 0.7759, 0.9074], ["Dy", 0.1577, 0.175, 0.9349], ["O", 0.3701, 0.2498, 0.6889], ["Dy", 0.6724, 0.1824, 0.9284], ["O", 0.1627, 0.3125, 0.6368], ["O", 0.856, 0.6572, 0.6316], ["Dy", 0.6041, 0.0434, 0.7196], ["O", 0.8478, 0.1853, 0.6383], ["Mg", 0.4924, 0.6159, 0.871], ["Mg", 0.209, 0.143, 0.7762], ["Dy", 0.7828, 0.7234, 0.8304], ["O", 0.0052, 0.0196, 0.9626], ["O", 0.8552, 0.3606, 0.9052], ["O", 0.9847, 0.1042, 0.6924], ["Dy", 0.3242, 0.5087, 0.9342], ["O", 0.7786, 0.9136, 0.8048], ["O", 0.3187, 0.1498, 0.9603], ["Dy", 0.2222, 0.5805, 0.8139], ["O", 0.6427, 0.3211, 0.9578], ["O", 0.8223, 0.1185, 0.8591], ["O", 0.4749, 0.4801, 0.6317], ["Dy", 0.3392, 0.2438, 0.8746], ["O", 0.0307, 0.1345, 0.7825], ["O", 0.3324, 0.6616, 0.6353], ["O", 0.5932, 0.6201, 0.8019], ["O", 0.8136, 0.6347, 0.9049], ["Dy", 0.6883, 0.6838, 0.9347], ["O", 0.4972, 0.0501, 0.8185], ["Dy", 0.5077, 0.2012, 0.6616], ["Mg", 0.0207, 0.7786, 0.7661], ["Mg", 0.5122, 0.8367, 0.9369], ["O", 0.9477, 0.3684, 0.717], ["O", 0.4896, 0.9949, 0.9559], ["O", 0.2053, 0.8355, 0.6349], ["Mg", 0.7366, 0.934, 0.8826], ["O", 0.6117, 0.4451, 0.7371], ["Dy", 0.1689, 0.1412, 0.662], ["O", 0.0238, 0.587, 0.6767], ["Dy", 0.0259, 0.7759, 0.6603], ["O", 0.2268, 0.4553, 0.7062], ["Dy", 0.0113, 0.3274, 0.8716], ["O", 0.136, 0.8111, 0.9634], ["O", 0.6994, 0.3555, 0.6375], ["Dy", 0.8077, 0.9875, 0.6597], ["O", 0.5236, 0.4506, 0.8615], ["Mg", 0.3896, 0.6584, 0.76], ["O", 0.6649, 0.8123, 0.6329], ["O", 0.6011, 0.8988, 0.6867], ["Dy", 0.9081, 0.5205, 0.8061], ["Dy", 0.2997, 0.0643, 0.7219], ["O", 0.1989, 0.0527, 0.9032], ["O", 0.1192, 0.9439, 0.6929], ["Dy", 0.5959, 0.0734, 0.8577], ["Dy", 0.8664, 0.3564, 0.6677], ["O", 0.6855, 0.2482, 0.6955], ["Mg", 0.8358, 0.9961, 0.9473], ["O", 0.3376, 0.5466, 0.8457], ["O", 0.2841, 0.4793, 0.782], ["Mg", 0.8501, 0.9826, 0.7675], ["O", 0.3716, 0.3403, 0.9157], ["O", 0.7994, 0.7941, 0.6839], ["O", 0.1899, 0.9612, 0.7629], ["O", 0.0034, 0.4896, 0.963], ["Dy", 0.9658, 0.083, 0.8268], ["Dy", 0.7668, 0.3797, 0.7387], ["Mg", 0.6185, 0.7482, 0.7043], ["O", 0.5104, 0.5714, 0.6848], ["O", 0.6348, 0.7913, 0.8543], ["O", 0.8267, 0.5572, 0.8448], ["Mg", 0.5362, 0.2038, 0.7904], ["Dy", 0.9728, 0.628, 0.9371], ["O", 0.1667, 0.3404, 0.9638], ["Mg", 0.9968, 0.3406, 0.9428], ["O", 0.9422, 0.5938, 0.7445]]}, "structure_after_r2scan": {"lattice_angstrom": [[9.567, 5.524, 0.0], [-9.567, 5.524, 0.0], [0.0, 0.0, 47.134]], "sites_fractional": [["Ga", 0.0038, 0.5011, 0.5876], ["Ga", 0.177, 0.8377, 0.5963], ["Ga", 0.0006, 0.9964, 0.5971], ["Ga", 0.1685, 0.3283, 0.5974], ["Ga", 0.3359, 0.6647, 0.596], ["Ga", 0.3343, 0.1636, 0.5953], ["Ga", 0.4953, 0.4924, 0.5938], ["Ga", 0.6663, 0.8303, 0.5945], ["Ga", 0.5061, 0.0066, 0.5948], ["Ga", 0.6729, 0.336, 0.598], ["Ga", 0.8407, 0.6677, 0.5935], ["Ga", 0.8348, 0.1693, 0.5987], ["N", 0.1713, 0.6681, 0.5815], ["N", 0.3379, 0.0004, 0.5808], ["N", 0.166, 0.1637, 0.5821], ["N", 0.3298, 0.4968, 0.5815], ["N", 0.5002, 0.8338, 0.582], ["N", 0.5046, 0.3299, 0.5819], ["N", 0.6683, 0.6627, 0.5815], ["N", 0.8353, 0.0022, 0.5831], ["N", 0.6743, 0.1722, 0.5822], ["N", 0.8353, 0.4982, 0.5808], ["N", 0.0079, 0.8354, 0.5818], ["N", 0.0029, 0.3319, 0.5828], ["Ga", 0.1695, 0.6694, 0.5396], ["Ga", 0.3341, 0.0004, 0.5402], ["Ga", 0.1665, 0.166, 0.5409], ["Ga", 0.3323, 0.4993, 0.5404], ["Ga", 0.5, 0.8338, 0.5406], ["Ga", 0.5008, 0.3322, 0.5407], ["Ga", 0.6665, 0.6661, 0.5402], ["Ga", 0.8342, 0.0009, 0.5412], ["Ga", 0.6681, 0.168, 0.5409], ["Ga", 0.831, 0.499, 0.5393], ["Ga", 0.0019, 0.8349, 0.5405], ["Ga", 0.0003, 0.3303, 0.5402], ["N", 0.0, 0.5, 0.5266], ["N", 0.1667, 0.8333, 0.5266], ["N", 0.0, 0.0, 0.5266], ["N", 0.1667, 0.3333, 0.5266], ["N", 0.3333, 0.6667, 0.5266], ["N", 0.3333, 0.1667, 0.5266], ["N", 0.5, 0.5, 0.5266], ["N", 0.6667, 0.8333, 0.5266], ["N", 0.5, 0.0, 0.5266], ["N", 0.6667, 0.3333, 0.5266], ["N", 0.8333, 0.6667, 0.5266], ["N", 0.8333, 0.1667, 0.5266], ["Ga", 0.0, 0.5, 0.4851], ["Ga", 0.1667, 0.8333, 0.4851], ["Ga", 0.0, 0.0, 0.4851], ["Ga", 0.1667, 0.3333, 0.4851], ["Ga", 0.3333, 0.6667, 0.4851], ["Ga", 0.3333, 0.1667, 0.4851], ["Ga", 0.5, 0.5, 0.4851], ["Ga", 0.6667, 0.8333, 0.4851], ["Ga", 0.5, 0.0, 0.4851], ["Ga", 0.6667, 0.3333, 0.4851], ["Ga", 0.8333, 0.6667, 0.4851], ["Ga", 0.8333, 0.1667, 0.4851], ["N", 0.1667, 0.6667, 0.4715], ["N", 0.3333, 1.0, 0.4715], ["N", 0.1667, 0.1667, 0.4715], ["N", 0.3333, 0.5, 0.4715], ["N", 0.5, 0.8333, 0.4715], ["N", 0.5, 0.3333, 0.4715], ["N", 0.6667, 0.6667, 0.4715], ["N", 0.8333, 1.0, 0.4715], ["N", 0.6667, 0.1667, 0.4715], ["N", 0.8333, 0.5, 0.4715], ["N", 0.0, 0.8333, 0.4715], ["N", 1.0, 0.3333, 0.4715], ["Ga", 0.1667, 0.6667, 0.43], ["Ga", 0.3333, 1.0, 0.43], ["Ga", 0.1667, 0.1667, 0.43], ["Ga", 0.3333, 0.5, 0.43], ["Ga", 0.5, 0.8333, 0.43], ["Ga", 0.5, 0.3333, 0.43], ["Ga", 0.6667, 0.6667, 0.43], ["Ga", 0.8333, 1.0, 0.43], ["Ga", 0.6667, 0.1667, 0.43], ["Ga", 0.8333, 0.5, 0.43], ["Ga", 0.0, 0.8333, 0.43], ["Ga", 1.0, 0.3333, 0.43], ["N", 0.0, 0.5, 0.4164], ["N", 0.1667, 0.8333, 0.4164], ["N", 0.0, 0.0, 0.4164], ["N", 0.1667, 0.3333, 0.4164], ["N", 0.3333, 0.6667, 0.4164], ["N", 0.3333, 0.1667, 0.4164], ["N", 0.5, 0.5, 0.4164], ["N", 0.6667, 0.8333, 0.4164], ["N", 0.5, 0.0, 0.4164], ["N", 0.6667, 0.3333, 0.4164], ["N", 0.8333, 0.6667, 0.4164], ["N", 0.8333, 0.1667, 0.4164], ["Ga", 0.0, 0.5, 0.3749], ["Ga", 0.1667, 0.8333, 0.3749], ["Ga", 0.0, 0.0, 0.3749], ["Ga", 0.1667, 0.3333, 0.3749], ["Ga", 0.3333, 0.6667, 0.3749], ["Ga", 0.3333, 0.1667, 0.3749], ["Ga", 0.5, 0.5, 0.3749], ["Ga", 0.6667, 0.8333, 0.3749], ["Ga", 0.5, 0.0, 0.3749], ["Ga", 0.6667, 0.3333, 0.3749], ["Ga", 0.8333, 0.6667, 0.3749], ["Ga", 0.8333, 0.1667, 0.3749], ["N", 0.1667, 0.6667, 0.3613], ["N", 0.3333, 1.0, 0.3613], ["N", 0.1667, 0.1667, 0.3613], ["N", 0.3333, 0.5, 0.3613], ["N", 0.5, 0.8333, 0.3613], ["N", 0.5, 0.3333, 0.3613], ["N", 0.6667, 0.6667, 0.3613], ["N", 0.8333, 1.0, 0.3613], ["N", 0.6667, 0.1667, 0.3613], ["N", 0.8333, 0.5, 0.3613], ["N", 0.0, 0.8333, 0.3613], ["N", 1.0, 0.3333, 0.3613], ["H", 0.3333, 1.0, 0.3396], ["H", 0.1667, 0.1667, 0.3396], ["H", 0.3333, 0.5, 0.3396], ["H", 0.5, 0.8333, 0.3396], ["H", 0.6667, 0.6667, 0.3396], ["H", 0.6667, 0.1667, 0.3396], ["H", 0.8333, 0.5, 0.3396], ["H", 0.0, 0.8333, 0.3396], ["H", 1.0, 0.3333, 0.3396], ["Ga", 0.0013, 0.4993, 0.001], ["Ga", 0.1586, 0.8284, 0.0015], ["Ga", 0.9999, 0.0009, 0.0009], ["Ga", 0.1663, 0.3346, 0.0019], ["Ga", 0.3308, 0.6711, 0.998], ["Ga", 0.3259, 0.1609, 0.0003], ["Ga", 0.4982, 0.5058, 0.0006], ["Ga", 0.6629, 0.8344, 0.0006], ["Ga", 0.4959, 0.9993, 0.9968], ["Ga", 0.6635, 0.3345, 0.998], ["Ga", 0.8322, 0.6672, 0.001], ["Ga", 0.8319, 0.1693, 0.9988], ["N", 0.1661, 0.6662, 0.0143], ["N", 0.3312, 0.9973, 0.0129], ["N", 0.1658, 0.167, 0.0147], ["N", 0.3325, 0.5057, 0.0137], ["N", 0.4975, 0.8367, 0.0128], ["N", 0.4955, 0.3335, 0.0123], ["N", 0.6654, 0.6694, 0.014], ["N", 0.8308, 0.0025, 0.013], ["N", 0.663, 0.1662, 0.0115], ["N", 0.8305, 0.4975, 0.0133], ["N", 0.996, 0.8342, 0.0148], ["N", 0.9964, 0.3302, 0.0141], ["Ga", 0.1673, 0.6665, 0.0552], ["Ga", 0.3338, 0.9996, 0.0546], ["Ga", 0.1669, 0.1667, 0.0555], ["Ga", 0.3336, 0.5017, 0.0549], ["Ga", 0.499, 0.8339, 0.0544], ["Ga", 0.4996, 0.3334, 0.0544], ["Ga", 0.6667, 0.6672, 0.0552], ["Ga", 0.8331, 0.0008, 0.0547], ["Ga", 0.6659, 0.1663, 0.0539], ["Ga", 0.8327, 0.4992, 0.0547], ["Ga", 0.9995, 0.8335, 0.0556], ["Ga", 0.999, 0.3325, 0.0552], ["N", 0.0, 0.5, 0.0687], ["N", 0.1667, 0.8333, 0.0687], ["N", 0.0, 0.0, 0.0687], ["N", 0.1667, 0.3333, 0.0687], ["N", 0.3333, 0.6667, 0.0687], ["N", 0.3333, 0.1667, 0.0687], ["N", 0.5, 0.5, 0.0687], ["N", 0.6667, 0.8333, 0.0687], ["N", 0.5, 0.0, 0.0687], ["N", 0.6667, 0.3333, 0.0687], ["N", 0.8333, 0.6667, 0.0687], ["N", 0.8333, 0.1667, 0.0687], ["Ga", 0.0, 0.5, 0.1102], ["Ga", 0.1667, 0.8333, 0.1102], ["Ga", 0.0, 0.0, 0.1102], ["Ga", 0.1667, 0.3333, 0.1102], ["Ga", 0.3333, 0.6667, 0.1102], ["Ga", 0.3333, 0.1667, 0.1102], ["Ga", 0.5, 0.5, 0.1102], ["Ga", 0.6667, 0.8333, 0.1102], ["Ga", 0.5, 0.0, 0.1102], ["Ga", 0.6667, 0.3333, 0.1102], ["Ga", 0.8333, 0.6667, 0.1102], ["Ga", 0.8333, 0.1667, 0.1102], ["N", 0.1667, 0.6667, 0.1238], ["N", 0.3333, 1.0, 0.1238], ["N", 0.1667, 0.1667, 0.1238], ["N", 0.3333, 0.5, 0.1238], ["N", 0.5, 0.8333, 0.1238], ["N", 0.5, 0.3333, 0.1238], ["N", 0.6667, 0.6667, 0.1238], ["N", 0.8333, 1.0, 0.1238], ["N", 0.6667, 0.1667, 0.1238], ["N", 0.8333, 0.5, 0.1238], ["N", 0.0, 0.8333, 0.1238], ["N", 1.0, 0.3333, 0.1238], ["Ga", 0.1667, 0.6667, 0.1653], ["Ga", 0.3333, 1.0, 0.1653], ["Ga", 0.1667, 0.1667, 0.1653], ["Ga", 0.3333, 0.5, 0.1653], ["Ga", 0.5, 0.8333, 0.1653], ["Ga", 0.5, 0.3333, 0.1653], ["Ga", 0.6667, 0.6667, 0.1653], ["Ga", 0.8333, 1.0, 0.1653], ["Ga", 0.6667, 0.1667, 0.1653], ["Ga", 0.8333, 0.5, 0.1653], ["Ga", 0.0, 0.8333, 0.1653], ["Ga", 1.0, 0.3333, 0.1653], ["N", 0.0, 0.5, 0.1789], ["N", 0.1667, 0.8333, 0.1789], ["N", 0.0, 0.0, 0.1789], ["N", 0.1667, 0.3333, 0.1789], ["N", 0.3333, 0.6667, 0.1789], ["N", 0.3333, 0.1667, 0.1789], ["N", 0.5, 0.5, 0.1789], ["N", 0.6667, 0.8333, 0.1789], ["N", 0.5, 0.0, 0.1789], ["N", 0.6667, 0.3333, 0.1789], ["N", 0.8333, 0.6667, 0.1789], ["N", 0.8333, 0.1667, 0.1789], ["Ga", 0.0, 0.5, 0.2204], ["Ga", 0.1667, 0.8333, 0.2204], ["Ga", 0.0, 0.0, 0.2204], ["Ga", 0.1667, 0.3333, 0.2204], ["Ga", 0.3333, 0.6667, 0.2204], ["Ga", 0.3333, 0.1667, 0.2204], ["Ga", 0.5, 0.5, 0.2204], ["Ga", 0.6667, 0.8333, 0.2204], ["Ga", 0.5, 0.0, 0.2204], ["Ga", 0.6667, 0.3333, 0.2204], ["Ga", 0.8333, 0.6667, 0.2204], ["Ga", 0.8333, 0.1667, 0.2204], ["N", 0.1667, 0.6667, 0.234], ["N", 0.3333, 1.0, 0.234], ["N", 0.1667, 0.1667, 0.234], ["N", 0.3333, 0.5, 0.234], ["N", 0.5, 0.8333, 0.234], ["N", 0.5, 0.3333, 0.234], ["N", 0.6667, 0.6667, 0.234], ["N", 0.8333, 1.0, 0.234], ["N", 0.6667, 0.1667, 0.234], ["N", 0.8333, 0.5, 0.234], ["N", 0.0, 0.8333, 0.234], ["N", 1.0, 0.3333, 0.234], ["H", 0.3333, 1.0, 0.2556], ["H", 0.1667, 0.1667, 0.2556], ["H", 0.3333, 0.5, 0.2556], ["H", 0.5, 0.8333, 0.2556], ["H", 0.6667, 0.6667, 0.2556], ["H", 0.6667, 0.1667, 0.2556], ["H", 0.8333, 0.5, 0.2556], ["H", 0.0, 0.8333, 0.2556], ["H", 1.0, 0.3333, 0.2556], ["O", 0.2998, 0.7569, 0.7421], ["O", 0.1823, 0.234, 0.8481], ["Dy", 0.6922, 0.636, 0.7637], ["O", 0.7946, 0.0751, 0.7385], ["Dy", 0.9992, 0.8628, 0.8904], ["O", 0.4135, 0.0102, 0.6902], ["O", 0.5308, 0.6607, 0.7415], ["Dy", 0.112, 0.5851, 0.7187], ["O", 0.325, 0.1497, 0.6335], ["O", 0.8587, 0.681, 0.7948], ["Mg", 0.472, 0.3306, 0.9492], ["O", 0.4241, 0.7784, 0.7972], ["O", 0.9472, 0.8915, 0.849], ["O", 0.0245, 0.4394, 0.8307], ["Dy", 0.2762, 0.9445, 0.9349], ["O", 0.4805, 0.0899, 0.7521], ["O", 0.8694, 0.8328, 0.7463], ["Mg", 0.9433, 0.9162, 0.7101], ["O", 0.8297, 0.1697, 0.957], ["Dy", 0.4101, 0.4229, 0.7212], ["Dy", 0.3327, 0.8995, 0.7802], ["O", 0.1118, 0.3411, 0.9107], ["O", 0.61, 0.9893, 0.9019], ["Mg", 0.585, 0.7945, 0.814], ["Dy", 0.3787, 0.4176, 0.8167], ["O", 0.8497, 0.9159, 0.9115], ["Dy", 0.721, 0.446, 0.8815], ["O", 0.6661, 0.8439, 0.9608], ["O", 0.5202, 0.0323, 0.6335], ["Dy", 0.317, 0.4931, 0.6601], ["O", 0.5013, 0.5133, 0.9608], ["O", 0.8264, 0.6604, 0.9625], ["O", 0.2296, 0.2214, 0.7368], ["O", 0.7319, 0.344, 0.7825], ["Dy", 0.0281, 0.2344, 0.7297], ["O", 0.5031, 0.6765, 0.9117], ["O", 0.3477, 0.6877, 0.959], ["Dy", 0.4063, 0.8606, 0.659], ["O", 0.5556, 0.2133, 0.8853], ["O", 0.3811, 0.2498, 0.7956], ["Dy", 0.6659, 0.6342, 0.6517], ["O", 0.9899, 0.9785, 0.6364], ["O", 0.1311, 0.7151, 0.7974], ["O", 0.1252, 0.7746, 0.9073], ["Dy", 0.1533, 0.175, 0.9344], ["O", 0.3686, 0.2521, 0.6886], ["Dy", 0.666, 0.1828, 0.9292], ["O", 0.1628, 0.3123, 0.6366], ["O", 0.8538, 0.6573, 0.6318], ["Dy", 0.5999, 0.0458, 0.7192], ["O", 0.847, 0.1866, 0.6382], ["Mg", 0.4826, 0.6138, 0.8723], ["Mg", 0.2028, 0.1431, 0.7748], ["Dy", 0.7646, 0.6975, 0.8327], ["O", 0.0024, 0.0197, 0.9625], ["O", 0.8468, 0.3823, 0.9118], ["O", 0.9815, 0.1022, 0.6924], ["Dy", 0.3204, 0.5092, 0.9344], ["O", 0.7754, 0.8991, 0.8032], ["O", 0.3131, 0.1476, 0.9603], ["Dy", 0.2302, 0.609, 0.8181], ["O", 0.6334, 0.3168, 0.9588], ["O", 0.833, 0.1176, 0.8566], ["O", 0.4744, 0.4801, 0.632], ["Dy", 0.3589, 0.2403, 0.8762], ["O", 0.0224, 0.1295, 0.7811], ["O", 0.33, 0.6597, 0.6353], ["O", 0.5736, 0.6077, 0.8045], ["O", 0.8138, 0.6447, 0.9034], ["Dy", 0.6871, 0.6869, 0.9345], ["O", 0.4987, 0.0632, 0.8194], ["Dy", 0.504, 0.2005, 0.6613], ["Mg", 0.0127, 0.7756, 0.7673], ["Mg", 0.5118, 0.8382, 0.9367], ["O", 0.9428, 0.366, 0.7154], ["O", 0.487, 0.9945, 0.9558], ["O", 0.2029, 0.8333, 0.6348], ["Mg", 0.7384, 0.9357, 0.8818], ["O", 0.6151, 0.4548, 0.7362], ["Dy", 0.165, 0.1407, 0.6623], ["O", 0.0184, 0.5879, 0.6776], ["Dy", 0.0251, 0.7764, 0.6603], ["O", 0.224, 0.4567, 0.7061], ["Dy", 0.0823, 0.3486, 0.8649], ["O", 0.1309, 0.8088, 0.9634], ["O", 0.6976, 0.353, 0.6374], ["Dy", 0.8043, 0.9881, 0.6603], ["O", 0.523, 0.4558, 0.8618], ["Mg", 0.3834, 0.6597, 0.7626], ["O", 0.6627, 0.8131, 0.633], ["O", 0.5971, 0.899, 0.6868], ["Dy", 0.9085, 0.5147, 0.8043], ["Dy", 0.2962, 0.0657, 0.7216], ["O", 0.201, 0.0538, 0.9028], ["O", 0.1161, 0.9441, 0.6927], ["Dy", 0.6122, 0.0868, 0.857], ["Dy", 0.8635, 0.3564, 0.6679], ["O", 0.6812, 0.2473, 0.6952], ["Mg", 0.8348, 0.9996, 0.9469], ["O", 0.2974, 0.5286, 0.8546], ["O", 0.2743, 0.4907, 0.7873], ["Mg", 0.8437, 0.9762, 0.7662], ["O", 0.3712, 0.3404, 0.9158], ["O", 0.7957, 0.7967, 0.684], ["O", 0.1813, 0.96, 0.762], ["O", 0.0142, 0.4944, 0.9628], ["Dy", 0.9549, 0.0643, 0.8255], ["Dy", 0.7663, 0.3847, 0.7379], ["Mg", 0.6156, 0.7495, 0.7057], ["O", 0.5082, 0.5739, 0.6854], ["O", 0.6245, 0.7874, 0.8544], ["O", 0.8145, 0.5318, 0.8436], ["Mg", 0.5352, 0.2088, 0.7895], ["Dy", 0.9677, 0.6224, 0.9364], ["O", 0.1714, 0.3404, 0.9634], ["Mg", 0.983, 0.3442, 0.9389], ["O", 0.9503, 0.5863, 0.7475]]}, "definitions": "The barrier for holes is the channel's valence edge less the insulator's, and that for electrons is the insulator's conduction edge less the channel's. By our own rule, the glass's valence edge passes over one filled level for every 20 anions, which in oxides usually puts it 0.2 to 0.7 eV under the highest, and with nitrogen can put it further. Its conduction edge passes over up to as many empty levels that are spread over fewer than ten atoms.", "run_times": ["r²SCAN and HSE06 on the channel's crystal in our DFT code (4 atoms): 11 s on 16 vCPUs (Intel Xeon).", "melt, quench and vibrations of the glass with PET-MAD, 6 runs (101 atoms): 882 to 2,712 s each on 4 vCPUs (AMD EPYC, Intel Xeon).", "r²SCAN relaxation of the glass in our DFT code, 6 runs (101 atoms): 106 to 504 s each on 16 vCPUs (AMD EPYC, Intel Xeon).", "levels of the glass in our DFT code, once with HSE06 and twice with dielectric-dependent PBE0, 6 runs (101 atoms): 203 to 520 s each on 16 vCPUs (AMD EPYC, Intel Xeon).", "melt and quench of the insulator on the channel with PET-MAD, 10 runs (285 atoms): 888 to 1,859 s each on 16 vCPUs (AMD EPYC, Intel Xeon).", "r²SCAN relaxation of the stack in our DFT code, 10 runs (375 atoms): 327 to 2,000 s each on 16 vCPUs (AMD EPYC, Intel Xeon)."]}